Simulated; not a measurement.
{"formula": "Ba2InGa4Al3", "space_group": "P-4m2", "property": "orbital make-up of the electronic states", "method": {"name": "r²SCAN, with Löwdin's projections of the states", "program": "our DFT code", "known_error": "In our tests on 61 crystals, our DFT code and VASP agreed within 0.05 eV on a centre and 1 point on a share nine times in ten, but another choice of orbitals often changes a share by 10 to 60% of itself, and typically moves a centre by 0.1 eV, or by 0.3 for an early metal's d and 0.7 for a metal's p."}, "notes": ["Our DFT code projects the states on free atoms' orbitals, made orthogonal by Löwdin's method, and our own script averages over energy, so counts and shares are approximate.", "A shell's centre is the mean energy of the middle 80% of its filled states, over all its element's atoms, and its marks are the means around their 10% and 90% points. Its count includes its share of the bonds, so a formally empty shell has one too.", "Energies are from the Fermi level, and states are counted down to −17 eV. A shell may have gaps between its marks, so its centre is a mean and needn't be a level. Weight in a distant band can pull a mark far out, and the centre too.", "Densities of states are of both spins, and are converged to about 5%, except beside narrow peaks and in dips. Those at the Fermi level are averaged over about 0.1 eV, so beside a steep edge they take in its tail.", "The rest of the states lies in shells that aren't named, such as most elements' outer s, or in no orbital, as between the atoms. Most metals' empty p shells aren't projected on, so their neighbours' counts and shares take in part of that weight.", "The empty d shell of Ba is projected on for the shares, and not for the counts.", "The d shell of Ba is wide enough to take in part of the neighbours' states, so its weight at the Fermi level can be too high.", "These states are calculated without spin–orbit coupling, which would split Ba 5p and In 5p."], "structure": {"cell": {"a": 4.616, "c": 11.05}, "sites": [["Ba", "2g", 0, 0.5, 0.258], ["In", "1a", 0, 0, 0], ["Ga", "1c", 0.5, 0.5, 0.5], ["Ga", "1d", 0, 0, 0.5], ["Ga", "2g", 0, 0.5, 0.8599], ["Al", "1b", 0.5, 0.5, 0], ["Al", "2g", 0, 0.5, 0.6226]], "relaxed_in": "r²SCAN", "starting_structure": "a calculated one from the Alexandria database"}, "values": {"filled_shells": {"Ba 5p": {"electrons_per_atom": 5.9, "centre_eV": -13.75, "lower_mark_eV": -13.9, "upper_mark_eV": -12.5}, "In 5s": {"electrons_per_atom": 1.1, "centre_eV": -5.96, "lower_mark_eV": -9.1, "upper_mark_eV": -2.1}, "In 5p": {"electrons_per_atom": 2.1, "centre_eV": -3.59, "lower_mark_eV": -8.6, "upper_mark_eV": -0.9}, "Ga 4s": {"electrons_per_atom": 1.2, "centre_eV": -6.45, "lower_mark_eV": -9.0, "upper_mark_eV": -2.5}, "Ga 4p": {"electrons_per_atom": 2.4, "centre_eV": -2.88, "lower_mark_eV": -7.6, "upper_mark_eV": -0.7}, "Al 3p": {"electrons_per_atom": 2.2, "centre_eV": -3.29, "lower_mark_eV": -8.7, "upper_mark_eV": -0.9}}, "states_at_the_fermi_level_per_eV_per_atom": 0.22, "mean_states_per_eV_per_atom_in_ranges_from_the_fermi_level": {"−1.5 to 0 eV": 0.37, "−0.3 to 0 eV": 0.19, "0 to 0.3 eV": 0.24, "0 to 1.5 eV": 0.38}, "shares_at_the_fermi_level_percent": {"Ga 4p": 39, "Al 3p": 20, "Ba 5d": 15, "Ga 4s": 7, "In 5p": 6, "In 5s": 3, "the rest": 9}, "states_at_the_fermi_level_per_eV_per_atom_of_its_element": {"Ba 5d": 0.17, "In 5s": 0.076, "In 5p": 0.14, "Ga 4s": 0.036, "Ga 4p": 0.21, "Al 3p": 0.14}}, "ground_state": {"method": "r²SCAN", "program": "our DFT code", "energy_above_hull_meV_per_atom": 23, "magnetic_order": "none"}, "notes_on_the_results": {"notes": ["Within 1.5 eV of the Fermi level the density of states, per eV and atom and averaged over about 0.1 eV, is highest (0.63) at +1.35 eV. Within 1.5 eV of the Fermi level it is lowest (0.17) at −0.10 eV."]}, "run_times": {"this_property": ["Our DFT code, r²SCAN single point with density of states, 2 runs (10 atoms, 256 k-points, 1,176-point k-mesh for the density of states): 30 to 40 s each on 16 vCPUs.", "Of these, the runs added for the analysis of the shells (methods run: r²SCAN) used 8.0 vCPU-minutes.", "Of these, the runs added for the analysis of the Fermi level (methods run: r²SCAN) used 11 vCPU-minutes.", "A calculation may also rest on runs that weren't added for it."]}}